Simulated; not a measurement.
{"formula": "CaHf15O31", "space_group": "P1", "property": "spin–orbit splittings at the band edges", "method": {"name": "r²SCAN with spin–orbit coupling", "program": "dft", "known_error": "In our tests on 11 semiconductors with no atom heavier than tellurium, r²SCAN's split-off energies were typically 5% under the measured ones (in Carrier and Wei, arXiv:cond-mat/0403409), while its gaps are usually too narrow, and its spin splittings have had only one test against measurement (Sakano et al., arXiv:1205.3005)."}, "notes": ["The bands, and so the gap, were made self-consistent with spin–orbit coupling, with no atom moved.", "But for a few atoms, the crystal's cell is nearly 4 copies of a smaller one. The smaller cell's bands and phonon branches are folded into this one's zone, so a gap may be direct, or a state or mode lie at Γ, only by that folding.", "The remaining notes are on the crystal's structure and ground state.", "The gap in r²SCAN is typically 20 to 30% too narrow, by our tests."], "values": {"r²SCAN_gap_without_the_coupling_eV": 3.83, "r²SCAN_gap_with_the_coupling_eV": 3.82, "valence_top_at": "Γ", "conduction_bottom_at": "Γ", "valence_spin_splitting_meV": 0, "valence_spin_splitting_coefficient_α_eV_Å": "under 0.05", "conduction_spin_splitting_meV": 0, "conduction_spin_splitting_coefficient_α_eV_Å": "under 0.05"}, "structure": {"cell": {"a": 6.789, "b": 7.964, "c": 10.355, "alpha": 90.17, "beta": 90.24, "gamma": 91.91}, "sites": [["Ca", "1a", 0.0007, 0.0006, -0.0011], ["Hf", "1a", 0.0015, 0.994, 0.5098], ["Hf", "1a", 0.0159, 0.4257, 0.4692], ["Hf", "1a", 0.016, 0.4291, 0.9718], ["Hf", "1a", 0.2483, 0.7467, 0.722], ["Hf", "1a", 0.2599, 0.177, 0.2573], ["Hf", "1a", 0.2674, 0.1773, 0.7628], ["Hf", "1a", 0.272, 0.7413, 0.2272], ["Hf", "1a", 0.4928, 0.4904, 0.5175], ["Hf", "1a", 0.4991, 0.4957, 0.0082], ["Hf", "1a", 0.516, 0.9252, 0.9693], ["Hf", "1a", 0.5177, 0.9329, 0.4718], ["Hf", "1a", 0.7473, 0.2381, 0.2167], ["Hf", "1a", 0.7479, 0.6579, 0.2715], ["Hf", "1a", 0.7541, 0.2456, 0.7205], ["Hf", "1a", 0.7656, 0.676, 0.7618], ["O", "1a", 0.0388, 0.6152, 0.3163], ["O", "1a", 0.0427, 0.2432, 0.1238], ["O", "1a", 0.0487, 0.2261, 0.6123], ["O", "1a", 0.0488, 0.6014, 0.8238], ["O", "1a", 0.2083, 0.5868, 0.0754], ["O", "1a", 0.2128, 0.5708, 0.5735], ["O", "1a", 0.2175, 0.9418, 0.3673], ["O", "1a", 0.2425, 0.9484, 0.8583], ["O", "1a", 0.2818, 0.9578, 0.1218], ["O", "1a", 0.2946, 0.9771, 0.6079], ["O", "1a", 0.2939, 0.3591, 0.3992], ["O", "1a", 0.2993, 0.3513, 0.9089], ["O", "1a", 0.4595, 0.6873, 0.8637], ["O", "1a", 0.4639, 0.3207, 0.1539], ["O", "1a", 0.4652, 0.3184, 0.6559], ["O", "1a", 0.4735, 0.6931, 0.3684], ["O", "1a", 0.5424, 0.7232, 0.6202], ["O", "1a", 0.5425, 0.1088, 0.3335], ["O", "1a", 0.548, 0.7201, 0.1263], ["O", "1a", 0.5599, 0.1096, 0.8336], ["O", "1a", 0.7038, 0.0523, 0.0938], ["O", "1a", 0.7168, 0.4446, 0.3732], ["O", "1a", 0.7183, 0.0673, 0.5785], ["O", "1a", 0.7211, 0.4471, 0.8709], ["O", "1a", 0.7793, 0.8336, 0.9088], ["O", "1a", 0.7904, 0.4794, 0.1141], ["O", "1a", 0.7936, 0.4717, 0.6111], ["O", "1a", 0.7991, 0.8572, 0.3925], ["O", "1a", 0.964, 0.8217, 0.6536], ["O", "1a", 0.9681, 0.1949, 0.3622], ["O", "1a", 0.9791, 0.2108, 0.852]], "relaxed_in": "r²SCAN", "starting_structure": "a calculated one from the Open Quantum Materials Database"}, "ground_state": {"method": "r²SCAN", "program": "dft", "energy_above_hull_meV_per_atom": 48, "magnetic_order": "none"}, "notes_on_the_results": {"notes": ["Without the coupling, neither edge is a threefold level that lies clear of the other bands, so no split-off energy is given.", "Spins at the valence edge: the band's two branches lie within 1 meV of each other. Near Γ they have no splitting that is linear in k, or one with a coefficient under 0.05 eV Å. The fit gives about 0.025, which is too small to be resolved here.", "Spins at the conduction edge: the band's two branches lie within 1 meV of each other. Near Γ they have no splitting that is linear in k, or one with a coefficient under 0.05 eV Å. The fit gives about 0.032, which is too small to be resolved here."]}, "run_times": {"this_property": ["r²SCAN+SOC single point with band energies (47 atoms, 18 k-points, with a search for the band edges over many further k-points): 13 min on 16 vCPUs (AMD EPYC)."]}}